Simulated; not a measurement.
{"formula": "EuPdCd", "space_group": "Pnma", "property": "pair of antisites", "of": {"defect": "Cd and Pd on each other's sites", "charge": 0}, "method": {"name": "r²SCAN supercell, relaxed in a fixed cell", "program": "dft", "known_error": "It wasn't checked against measurement; in our tests larger cells changed it by up to 0.52 eV, and may change it by more where the two atoms aren't neighbours or leave their sites."}, "notes": ["Two nearby atoms of unlike elements, from among Cd, Eu and Pd, were exchanged in a ferromagnetic supercell of 48 atoms that repeats every 11.4 Å, and all atoms were relaxed in the fixed cell.", "The remaining notes are on the crystal's structure and ground state.", "r²SCAN puts Eu's filled 4f levels too high, which narrows the gap of a compound of divalent Eu or closes it, and its volume can be 5% too small.", "r²SCAN can choose the wrong magnetic order in a metal."], "caution": "The crystal's structure or ground state is in some doubt; see the notes after the results.", "structure": {"cell": {"a": 7.41, "b": 4.372, "c": 8.645}, "sites": [["Eu", "4c", 0.0361, 0.25, 0.181], ["Pd", "4c", 0.2609, 0.25, 0.8725], ["Cd", "4c", 0.1402, 0.25, 0.5619]], "relaxed_in": "r²SCAN", "starting_structure": "a measured one from the Crystallography Open Database"}, "values": {"energy_to_exchange_two_nearby_atoms_eV": 0.97}, "ground_state": {"method": "r²SCAN", "program": "dft", "energy_above_hull_meV_per_atom": 0, "magnetic_order": "ferromagnetic"}, "notes_on_the_results": {"notes": ["The cheapest pair that stays exchanged is Cd–Pd (2.83 Å), whose exchange takes 0.97 eV.", "The mean distance to the atoms that were nearest to each site goes from 2.84 to 2.82 Å with Pd on Cd's site (3 Pd and 1 Cd) and from 3.00 to 3.08 Å with Cd on Pd's site (5 Eu, 1 Pd and 3 Cd, which end at 2.74 to 3.33 Å). Those atoms are each site's nearest before the swap, and needn't be so afterwards.", "It changes the crystal's net moment by +0.12 μB.", "A learned potential (PET-OMat) gave DFT its first guesses, and found no other low minimum by pushing the atoms around this pair, leaving aside any in which it goes back. Also relaxed: Cd–Pd (2.87 Å), 0.03 eV higher; Cd–Eu (3.40 Å), 0.48 eV higher; Cd–Eu (3.38 Å), 0.51 eV higher; Cd–Eu (3.61 Å), 0.61 eV higher; Eu–Pd (4.37 Å), 3.46 eV higher. Part of that comparison is only on the relaxation's coarser k-points. Eu–Pd (3.13 Å) and Eu–Pd (3.14 Å) don't count, since on relaxing one of the two atoms goes back to its own site.", "The remaining notes are on the crystal's structure and ground state.", "Learned potentials relaxed some other structures of this formula and put them higher, and DFT didn't calculate them, so one may still be lower."]}, "run_times": {"this_property": ["The learned potential PET-OMat, relaxations of a supercell with an antisite pair, 2 runs (48 atoms): 44 s (1 defect position) and 48 s (7 defect positions) on 16 vCPUs (AMD EPYC).", "r²SCAN relaxation in a fixed cell, 10 runs (48 atoms, 16 k-points, spin-polarised): from 1.7 min (4 steps) to 9.8 min (16 steps) on 16 vCPUs, summing to 33 min.", "r²SCAN single point, 20 runs (spin-polarised): from 47 s (12 atoms, 500 k-points) to 14 min (48 atoms, 5×5×5 k-mesh) on 16 vCPUs, summing to 59 min.", "r²SCAN single point (12 atoms, 64 k-points, spin-polarised): 67 s on 4 vCPUs (Intel Xeon).", "Together these used 25 vCPU-hours.", "Its runs, timed or not, include those on the perfect crystal."]}}